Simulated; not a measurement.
{"formula": "V5O4(BO3)2", "space_group": "P2_12_12", "property": "Bader charges", "method": {"name": "r²SCAN+U (U = 1 eV on V), with Bader's analysis of the density", "program": "our DFT code", "known_error": "In our tests on over 100 crystals, our DFT code's and VASP's mean charges of an element differed by 0.01 e in the median, and by about 0.3 e at most, in perchlorates, where our DFT code's match a calculation with all the electrons."}, "notes": ["Sites are numbered by element in the order of the structure's list, and are given only where an element's atoms differ by 0.05 e or more.", "A Bader charge is not an oxidation state: in a salt it's usually smaller, and in an alloy it also counts how the atoms share the space.", "Our own script averages the atoms' charges, and gives any maximum of the density on a bond between two like atoms of a non-metal or metalloid to those atoms.", "The remaining notes are on the crystal's structure and ground state.", "In our tests on oxides, the gap in r²SCAN with a U missed measured ones by 0.5 eV on average, and was about as often too wide as too narrow.", "r²SCAN+U can choose the wrong magnetic order, or give one to a crystal that really has none.", "With a U, an order of the d orbitals can distort a crystal far more than it really does."], "values": {"mean_charges_e": {"V": 1.87, "B": 2.42, "O": -1.42}, "charges_of_unlike_sites_e": {"V1": 1.57, "V2": 1.96, "V3": 1.94, "O1": -1.33, "O2": -1.19, "O3": -1.52, "O4": -1.5, "O5": -1.55}, "mean_basin_volumes_Å3": {"V": 8.4, "B": 1.5, "O": 12.8}}, "structure": {"cell": {"a": 9.298, "b": 12.236, "c": 3.042}, "sites": [["V", "2a", 0, 0, 0.0226], ["V", "4c", 0.0137, 0.2906, 0.0159], ["V", "4c", 0.2455, 0.6109, 0.5047], ["B", "4c", 0.2159, 0.8569, 0.514], ["O", "4c", 0.1092, 0.1482, 0.9817], ["O", "4c", 0.1215, 0.589, 0.0092], ["O", "4c", 0.1317, 0.7633, 0.5172], ["O", "4c", 0.1377, 0.3455, 0.4938], ["O", "4c", 0.1527, 0.9577, 0.5175]], "relaxed_in": "r²SCAN+U (U = 1 eV on V)", "starting_structure": "a calculated one from the Materials Project"}, "ground_state": {"method": "r²SCAN+U", "program": "our DFT code", "energy_above_hull_meV_per_atom": 39, "magnetic_order": "antiferromagnetic"}, "notes_on_the_results": {"notes": ["The remaining notes are on the crystal's structure and ground state.", "The crystal's relaxation began in space group Pbam with 34 atoms in the primitive cell, and didn't keep that symmetry.", "Against the structure on which the magnetic orders were first compared, the lowest one's relaxation shifts atoms by up to 0.08 Å."]}, "run_times": {"this_property": ["Our DFT code, r²SCAN+U single point with Bader charges (68 atoms, 80 k-points, spin-polarised): 6.0 min on 16 vCPUs (AMD EPYC)."]}}